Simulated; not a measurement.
{"formula": "NiTa2O6", "space_group": "P4_2/mnm", "property": "sound speeds, the Debye temperature, and rough estimates of the thermal conductivity", "method": {"name": "Christoffel's equation for sound, starting from the crystal as relaxed in vdW-DF2", "program": "VASP 6.6.1", "run_in": "vdW-DF2", "by_quantity": ["Debye temperature, longitudinal speed of sound, transverse speed of sound: vdW-DF2, from the elastic constants"], "in_general": "The elastic constants, from strained cells in the ground state's own method, give the speeds and the Debye temperature. Cahill's model gives the conductivity of a glass, and Slack's formula a rough one for the crystal, with no scattering calculated and the anharmonicity guessed from Poisson's ratio. In our test on 51 measured crystals, with r²SCAN's elastic constants, Slack's was typically off by a factor of 2.6, either way. The ground state's own program gives the stresses. Our own scripts fit the elastic constants to them, and apply the published formulas."}, "caution": "Some of these results are doubtful; see the notes after them.", "structure": {"cell": {"a": 4.843, "c": 9.325}, "sites": [["Ni", "2a", 0, 0, 0], ["Ta", "4e", 0, 0, 0.3311], ["O", "4f", 0.3112, 0.3112, 0], ["O", "8j", 0.2966, 0.2966, 0.3242]], "relaxed_in": "vdW-DF2", "starting_structure": "a measured one from the Crystallography Open Database"}, "values": {"longitudinal_sound_speed_of_a_polycrystal_in_km/s": 5.96, "shear_sound_speed_of_a_polycrystal_in_km/s": 3.22, "Debye_mean_of_the_sound_speeds_in_km/s": 3.53, "highest_sound_speed_in_any_direction_in_km/s": 6.62, "lowest_sound_speed_in_any_direction_in_km/s": 2.28, "acoustic_impedance_of_a_polycrystal_in_MRayl": 46.8, "Debye_temperature_from_the_elastic_constants_in_K": 457, "least_lattice_thermal_conductivity_at_300_K_by_Cahill's_model_in_W/(m_K)": 1.11, "lattice_thermal_conductivity_at_300_K_by_Slack's_formula_in_W/(m_K)": 6.3}, "notes_on_the_results": {"notes": ["Sound, from the elastic constants by VASP's vdW-DF2: in a polycrystal 5.96 km/s lengthwise and 3.22 in shear, from a bulk modulus of 171 GPa, a shear modulus of 81.4 GPa and a density of 7.85 g/cm³. Its acoustic impedance is 46.8 MRayl.", "The three waves' speeds in km/s are 5.32, 4.55 and 3.12 along a; 6.57, 3.12 and 3.12 along c. Over all directions they range from 2.28 to 6.62.", "Debye temperature: 457 K, from a mean speed of 3.53 km/s, which is over the single crystal's directions and weights the slowest waves most.", "Cahill's model gives 1.11 W/(m K) at 300 K for the conductivity that its lattice would have as a glass, which is roughly the least that it could have.", "Slack's formula gives 6.3 W/(m K) at 300 K, for 18 atoms in the primitive cell and a Grüneisen parameter of 1.74, which is only guessed from Poisson's ratio, 0.29. No scattering of phonons was calculated.", "The constants are rough, as the moments change abruptly under strain."], "on_the_method": {"caveats": ["The constants are rough, as the moments change abruptly under strain."]}}, "run_times": {"this_calculation": ["The learned potential PET-OMat, finite-difference Hessian to precondition DFT's relaxation, 7 runs (36 atoms): 10 to 23 s each on 4 vCPUs (Intel Xeon), summing to 1.7 min.", "VASP, vdW-DF2 relaxation in a fixed cell for the elastic constants, 7 runs (36 atoms, 54 k-points, spin-polarised): from 15 min (2 steps) to 92 min (7 steps) on 32 vCPUs, summing to 5.8 h.", "Together these used 186 vCPU-hours."]}}